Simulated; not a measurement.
{"formula": "LaZn2InAl", "space_group": "I-4m2", "property": "surface energy and work function", "of": {"face": "(1 1 2)", "termination": "Zn, with LaInAl at 0.58 Å beneath it as cut"}, "method": {"name": "r²SCAN on a slab", "program": "dft", "known_error": "In our r²SCAN tests, work functions were 0.2 eV too low on average and up to 0.7 (37 faces of 16 crystals), and five elements' mean surface energies within 21% of measurement; compounds' are untested."}, "notes": ["The surface stress is rough: in our test on one face of a metal, it went from 0.8 to 1.9 N/m with the mesh and the thickness.", "The cut breaks 10.2 La–Zn (3.30 Å), 5.1 In–Al (3.07 Å), 5.1 La–Al (3.55 Å), 5.1 La–In (3.55 Å), 5.1 Zn–Al (2.69 Å) and 5.1 Zn–In (2.69 Å) bonds per nm², for the two new faces together.", "The slab is bare and stoichiometric. A learned potential (PET-OMat) chose its cut and starting positions, from which r²SCAN relaxed it. A reconstruction may have been missed, and no other thickness was tried."], "values": {"surface_energy_J_per_m2": 1.03, "work_function_eV": 3.74, "tensile_surface_stress_averaged_over_directions_N_per_m": 0.9, "outer_atoms_move_out_from_slab_middle_A": {"Zn": -0.2}}, "structure": {"cell": {"a": 4.336, "c": 11.247}, "sites": [["La", "2a", 0, 0, 0], ["Zn", "4e", 0, 0, 0.3919], ["In", "2c", 0, 0.5, 0.25], ["Al", "2d", 0, 0.5, 0.75]], "relaxed_in": "r²SCAN", "starting_structure": "a calculated one from the Open Quantum Materials Database", "slab": {"atoms": 30, "thickness_A": 16.2, "surface_cell": {"a": 6.13, "b": 6.41, "gamma": 90.0}}}, "ground_state": {"method": "r²SCAN", "program": "dft", "energy_above_hull_meV_per_atom": 16, "magnetic_order": "none"}, "run_times": {"this_property": ["The learned potential PET-OMat, first guess at the structure, which DFT may not use (5 atoms): 9 s on 4 vCPUs (Intel Xeon).", "The learned potential PET-OMat, screening and relaxations of candidate slabs, 3 runs (at most 112 atoms): from 32 s (1 face) to 2.5 min (12 faces) on 16 vCPUs, summing to 3.8 min.", "r²SCAN relaxation in a fixed cell, 6 runs (cell with vacuum): from 42 s (15 atoms, 81 k-points, 4 steps) to 3.5 min (40 atoms, 27 k-points, 5 steps) on 16 vCPUs (Intel Xeon), summing to 9.6 min.", "r²SCAN single point, 8 runs: from 35 s (15 atoms, 169 k-points, cell with vacuum) to 3.1 min (40 atoms, 65 k-points, cell with vacuum) on 16 vCPUs (Intel Xeon), summing to 11 min.", "r²SCAN single point, 3 runs (5 atoms): from 60 s (2,028 k-points) to 1.9 min (2,025 k-points) on 4 vCPUs (Intel Xeon), summing to 4.3 min.", "Together these used 6.7 vCPU-hours.", "These runs were for 6 cuts of its faces together."]}}